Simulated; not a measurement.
{"formula": "CoHC5O4", "space_group": "C2/m", "property": "relaxed structure and formation energy", "method": {"name": "r²SCAN", "program": "dft", "known_error": "On oxides and halides in our tests, it missed measured formation enthalpies by 0.07 eV per atom and volumes by 1% on average. Its competing phases and elements may have used any of our builds. Put on one zero, their energies agreed within 0.13 meV per atom in nine of ten, but about one magnetic run in fifty ended in another state."}, "notes": ["The hull is built from a list of measured and predicted phases of these elements, in the same method. Most of those were relaxed by a learned potential and then loosely by DFT, which in a few left the potential's cell as it was.", "In our tests the cohesive energies of 22 transition metals missed by 0.4 eV per atom on average, and a compound carries its elements' errors in proportion.", "An organic compound can lie far above the hull and still keep, since its bonds change only over high barriers.", "A label such as C1 counts that element's sites, in the structure's order.", "Our list of phases has no other structure of this formula, so none was compared.", "r²SCAN can choose the wrong magnetic order, or give one to a crystal that really has none."], "caution": "Some of these results are doubtful; see the notes after them.", "structure": {"cell": {"a": 6.102, "b": 17.341, "c": 4.578, "beta": 115.74}, "sites": [["Co", "4g", 0, 0.2091, 0], ["H", "4i", 0.1867, 0, 0.4387], ["C", "4i", 0.3257, 0, 0.686], ["C", "8j", 0.0902, 0.4295, 0.1606], ["C", "8j", 0.212, 0.3592, 0.3518], ["O", "8j", 0.206, 0.1353, 0.3463], ["O", "8j", 0.2405, 0.2993, 0.2092]], "relaxed_in": "r²SCAN", "before_relaxation": {"source": "a measured one from the Crystallography Open Database", "space_group": "C2/m", "cell": {"a": 6.127, "b": 17.476, "c": 4.554, "beta": 115.53}, "sites": [["Co", "4g", 0, 0.2103, 0], ["H", "4i", 0.197, 0, 0.464], ["C", "4i", 0.3242, 0, 0.6853], ["C", "8j", 0.0909, 0.4302, 0.1608], ["C", "8j", 0.213, 0.3596, 0.3544], ["O", "8j", 0.2062, 0.1339, 0.3427], ["O", "8j", 0.2396, 0.3, 0.2108]]}}, "values": {"formation_energy_eV_per_atom": -0.699, "energy_above_hull_meV_per_atom": 165, "cohesive_energy_eV_per_atom": 5.84, "band_gap_eV": 1.14, "gap_is_direct": true, "least_direct_gap_eV": 1.14, "density_g_per_cm3": 2.8, "volume_Å3_per_atom": 9.92, "magnetic_order": "ferromagnetic", "kind_of_order_is_decided_in_this_method": false, "net_moment_μB_per_formula_unit": 3.0, "dimensions_of_bonding": 3, "is_polar": false, "nearest_neighbours_Å": {"H–C": 1.08, "C–O": 1.25, "C–C": 1.39, "Co–O": 2.0}, "neighbours": {"Co": "6 O (2 at 2.00, 2 at 2.07 and 2 at 2.18 Å)", "H": "1 C at 1.08 Å", "C1": "1 H at 1.08 Å and 2 C at 1.39 Å (C–C–C 123°)", "C2": "3 C (1 at 1.39, 1 at 1.40 and 1 at 1.50 Å)", "C3": "2 O at 1.25 and 1.28 Å (123° apart) and 1 C at 1.50 Å", "O1": "1 C at 1.25 Å and 1 Co at 2.00 Å (C–O–Co 130°)", "O2": "1 C at 1.28 Å and 2 Co at 2.07 and 2.18 Å"}, "shortest_distances_of_other_pairs_Å": {"Co–Co": 3.37}, "lowest_mixture_of_other_formulas": [{"formula": "CoCO3", "space_group": "R-3c", "share_of_atoms": 0.455, "formation_energy_eV_per_atom": -1.383, "structure_is_from": "the Materials Project"}, {"formula": "C", "share_of_atoms": 0.341}, {"formula": "H2O", "space_group": "Cmc2_1", "share_of_atoms": 0.136, "formation_energy_eV_per_atom": -1.045, "structure_is_from": "the Materials Project"}, {"formula": "CO2", "space_group": "Pa-3", "share_of_atoms": 0.068, "formation_energy_eV_per_atom": -1.365, "structure_is_from": "the Materials Project"}], "energy_above_that_mixture_meV_per_atom": 165}, "measured": ["Measured at 150 K: a = 6.127 Å, b = 17.476 Å, c = 4.554 Å and β = 115.53° (Inorganic Chemistry, 2002; COD 4318161). The relaxed volume is 0.8% smaller. In the measured cell, the relaxed fractional coordinates put every atom but H within 0.03 Å of its measured place, and every H within 0.11 Å. A measured place of H is often rough, above all where it was found with X-rays, which hardly see H and put it too near the atom that it is bonded to.", "Measured: volume 10.00 Å³/atom (150 K, diffraction).", "Measured: volume 10.00 Å³/atom (100 K, diffraction)."], "notes_on_the_results": {"notes": ["A learned potential took the relaxation's first steps, and DFT finished it. Its relaxation looked for no distortion of lower symmetry, except any that an order of spins or orbitals brings. A separate calculation of its harmonic phonons, in the same method, gave an imaginary mode. That may mean that the crystal would distort at 0 K, but in a metal or a magnet it can also be only an error of that calculation. These values are for the structure as given.", "Another state ties with parallel spins, which are shown by convention.", "Through its 6 O, Co shares edges with 2 Co. That count leaves out C.", "The formation energy is relative to ferromagnetic fcc Co (lower in r²SCAN than its usual form), H₂ molecules, graphite and O₂ molecules.", "The relaxed crystal is itself among the listed phases, and the Materials Project or the COD lists a sample in its space group.", "The magnetic order is undecided, since the lowest states are too close to rank with confidence.", "The gap depends on the order: in r²SCAN and on the same k-points, another state, with opposed spins and no net moment, has a gap that is 0.14 eV wider.", "The band gap is direct, at the zone-boundary point k = (0, 1, 0.5). Both edges of the gap belong to the minority spin. Here k is in the reciprocal axes of the conventional cell.", "Without a U, the gap in r²SCAN of a compound with moments on an open d shell can be several times too narrow."]}, "run_times": {"relaxation_and_ground_state": ["The learned potential PET-OMat, first guess at the structure, which DFT may not use (22 atoms): 13 s on 4 vCPUs (AMD EPYC).", "r²SCAN single point, 6 runs (22 atoms): from 10 s (40 k-points, light settings) to 22 s (40 k-points, spin-polarised, light settings) on 4 vCPUs (AMD EPYC), summing to 94 s.", "r²SCAN single point, 15 runs (spin-polarised): from 8 s (44 atoms, 24 k-points, light settings) to 27 s (44 atoms, 96 k-points) on 16 vCPUs (AMD EPYC), summing to 3.2 min.", "r²SCAN relaxation (22 atoms, 40 k-points, spin-polarised, 8 steps): 14 s on 16 vCPUs (AMD EPYC).", "r²SCAN single point with band energies, 3 runs (22 atoms, 192 k-points, spin-polarised): from 15 s (bands at 15 k-points) to 35 s (bands at 117 k-points) on 16 vCPUs (AMD EPYC), summing to 71 s.", "Together these used 81 vCPU-minutes."]}}